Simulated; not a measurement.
{"formula": "Ba3SbBO3", "space_group": "P6_3/mmc", "property": "phonon spectrum", "method": {"name": "harmonic phonons by finite displacements in r²SCAN+rVV10", "program": "The DFT code for the forces and phonopy 4.13 for the interpolation, with our own scripts for the force constants and sums", "known_error": "In our tests of r²SCAN on insulators without moments, the highest optical frequency at Γ, without any longitudinal shift, was typically 1.3% from the measured one (91 crystals) and the entropy at 298 K 1.2% (62), with nine in ten within about 6 and 4%, but one soft polar mode was 30% too low."}, "notes": ["The force constants are from frozen waves at 4 distinct wavevectors, on a superlattice that is at least 11 Å across.", "The LO–TO splitting is from Born charges and ε∞ found by perturbation theory with r²SCAN.", "The optical frequencies at Γ are without the shift of the longitudinal modes.", "The sums over the modes are given whether or not the crystal survives to each temperature, and leave out anharmonicity and thermal expansion.", "An instability between the calculated wavevectors could be missed, as could a weak one to a uniform strain.", "The Debye temperature is that of a Debye spectrum with the same mean frequency, and can lie far from the usual one, which rests on the sound waves.", "The dispersion's lines are in the reciprocal axes of the conventional cell, and run from Γ up to the wave that doubles the primitive cell. A point with * is interpolated, which is least sure for the lowest branches, and can make a real mode imaginary. At ζ = 0 the longitudinal modes have their shift for that direction.", "The values leave out spin–orbit coupling.", "The remaining notes are on the crystal's structure and ground state.", "The gap in r²SCAN+rVV10 is typically 20 to 30% too narrow, by our tests."], "values": {"has_imaginary_modes": false, "highest_frequency_cm-1": 1235, "optical_frequencies_at_gamma_cm-1": [48, 48, 51, 51, 65, 84, 84, 86, 86, 87, 92, 95, 99, 99, 102, 107, 107, 109, 109, 130, 137, 185, 185, 186, 186, 189, 189, 189, 189, 190, 195, 195, 255, 568, 568, 569, 569, 727, 737, 898, 898, 1190, 1190, 1190, 1190], "highest_longitudinal_frequency_at_gamma_cm-1": 1230, "frequencies_at_zone_boundary_cm-1": {"A": [26, 26, 26, 26, 40, 40, 70, 70, 70, 70, 91, 91, 95, 95, 95, 95, 108, 108, 108, 108, 109, 109, 136, 136, 185, 185, 185, 185, 189, 189, 189, 189, 195, 195, 253, 253, 569, 569, 569, 569, 737, 737, 898, 898, 1190, 1190, 1190, 1190], "M": [52, 53, 55, 60, 64, 65, 69, 79, 79, 80, 87, 89, 94, 99, 99, 100, 101, 105, 105, 110, 112, 112, 143, 147, 153, 155, 189, 190, 199, 199, 222, 231, 233, 233, 257, 262, 572, 572, 590, 594, 727, 729, 892, 892, 1182, 1183, 1225, 1235], "L": [53, 53, 58, 58, 66, 66, 73, 73, 79, 79, 91, 91, 94, 94, 95, 95, 105, 105, 108, 108, 114, 114, 145, 145, 154, 154, 190, 190, 199, 199, 227, 227, 233, 233, 260, 260, 572, 572, 592, 592, 728, 728, 892, 892, 1182, 1182, 1229, 1229]}, "dispersion_cm-1": {"(ζ, 0, 0)": {"ζ = 0": [0, 0, 0, 48, 48, 51, 51, 65, 84, 84, 86, 87, 89, 92, 95, 99, 99, 102, 107, 107, 109, 120, 130, 137, 185, 185, 186, 186, 189, 189, 189, 190, 195, 195, 249, 255, 568, 569, 569, 571, 727, 737, 898, 898, 1190, 1190, 1190, 1230], "ζ = 1/4*": [37, 40, 44, 57, 58, 65, 67, 69, 80, 81, 85, 88, 90, 93, 100, 101, 104, 105, 107, 111, 111, 115, 130, 133, 161, 176, 186, 188, 192, 193, 214, 216, 216, 234, 236, 255, 570, 570, 579, 582, 728, 731, 894, 895, 1185, 1187, 1213, 1232], "ζ = 1/2": [52, 53, 55, 60, 64, 65, 69, 79, 79, 80, 87, 89, 94, 99, 99, 100, 101, 105, 105, 110, 112, 112, 143, 147, 153, 155, 189, 190, 199, 199, 222, 231, 233, 233, 257, 262, 572, 572, 590, 594, 727, 729, 892, 892, 1182, 1183, 1225, 1235]}, "(ζ, ζ, 0)": {"ζ = 0": [0, 0, 0, 48, 48, 51, 51, 65, 84, 84, 86, 87, 89, 92, 95, 99, 99, 102, 107, 107, 109, 120, 130, 137, 185, 185, 186, 186, 189, 189, 189, 190, 195, 195, 249, 255, 568, 569, 569, 571, 727, 737, 898, 898, 1190, 1190, 1190, 1230], "ζ = 1/3*": [50, 58, 61, 61, 70, 70, 72, 75, 75, 78, 83, 83, 94, 94, 100, 100, 101, 102, 112, 112, 129, 129, 137, 137, 152, 152, 186, 194, 228, 228, 231, 233, 233, 234, 238, 238, 578, 578, 586, 590, 728, 728, 891, 891, 1191, 1198, 1219, 1219], "ζ = 1/2": [52, 53, 55, 60, 64, 65, 69, 79, 79, 80, 87, 89, 94, 99, 99, 100, 101, 105, 105, 110, 112, 112, 143, 147, 153, 155, 189, 190, 199, 199, 222, 231, 233, 233, 257, 262, 572, 572, 590, 594, 727, 729, 892, 892, 1182, 1183, 1225, 1235]}, "(0, 0, ζ)": {"ζ = 0": [0, 0, 0, 48, 48, 51, 51, 65, 84, 84, 86, 86, 87, 92, 95, 99, 99, 107, 107, 109, 109, 125, 130, 137, 185, 185, 186, 186, 189, 189, 189, 189, 195, 195, 251, 255, 568, 568, 569, 569, 737, 737, 898, 898, 1190, 1190, 1190, 1190], "ζ = 1/4*": [13, 13, 21, 38, 38, 57, 60, 60, 78, 78, 88, 91, 91, 93, 98, 98, 99, 108, 108, 109, 109, 119, 133, 137, 185, 185, 186, 186, 189, 189, 189, 189, 195, 195, 252, 254, 569, 569, 569, 569, 737, 737, 898, 898, 1190, 1190, 1190, 1190], "ζ = 1/2": [26, 26, 26, 26, 40, 40, 70, 70, 70, 70, 91, 91, 95, 95, 95, 95, 108, 108, 108, 108, 109, 109, 136, 136, 185, 185, 185, 185, 189, 189, 189, 189, 195, 195, 253, 253, 569, 569, 569, 569, 737, 737, 898, 898, 1190, 1190, 1190, 1190]}}, "density_of_states": {"bin_width_cm-1": 100, "percent_of_modes": [33, 28, 14, 0, 0, 8, 0, 4, 4, 0, 0, 4, 4]}, "mean_frequency_cm-1": 312, "mean_frequency_by_element_cm-1": {"Ba": 92, "Sb": 90, "B": 862, "O": 424}, "debye_temperature_of_the_mean_frequency_K": 599, "widest_gap_cm-1": 306, "branch_groups": [{"branches": 36, "range_cm-1": [0, 262], "kinetic_energy_percent": {"Ba": 50, "O": 30, "Sb": 17}}, {"branches": 4, "range_cm-1": [568, 594], "kinetic_energy_percent": {"O": 92}}, {"branches": 2, "range_cm-1": [727, 737], "kinetic_energy_percent": {"B": 79, "O": 21}}, {"branches": 2, "range_cm-1": [891, 898], "kinetic_energy_percent": {"O": 100}}, {"branches": 4, "range_cm-1": [1182, 1235], "kinetic_energy_percent": {"B": 75, "O": 25}}], "zero_point_energy_meV_per_atom": 58.1, "vibrational_free_energy_meV_per_atom": {"50 K": 57, "100 K": 53, "200 K": 34, "298 K": 6, "600 K": -118, "1000 K": -336}, "vibrational_entropy_J_per_K_mol_atoms": {"50 K": 4.6, "100 K": 12.4, "200 K": 23.6, "298 K": 31.2, "600 K": 46.3, "1000 K": 58.3}, "isochoric_heat_capacity_J_per_K_mol_atoms": {"50 K": 8.2, "100 K": 14.0, "200 K": 18.0, "298 K": 20.0, "600 K": 22.9, "1000 K": 24.1}, "isochoric_specific_heat_at_298_K_J_per_g_K": 0.27, "mean_on_site_force_constant_N_per_m": {"Ba": 80, "Sb": 62, "B": 568, "O": 259}, "rms_displacement_along_one_axis_at_298_K_Å": {"Ba": 0.1, "Sb": 0.102, "B": 0.088, "O": 0.105}, "rms_displacement_along_one_axis_at_0_K_Å": {"Ba": 0.039, "Sb": 0.041, "B": 0.055, "O": 0.063}, "rms_displacement_by_axis_at_298_K_Å": {"Ba": {"c": 0.104, "perpendicular to c": 0.098}, "Sb": {"c": 0.097, "perpendicular to c": 0.104}, "B": {"c": 0.103, "perpendicular to c": 0.079}, "O": {"c": 0.132, "perpendicular to c": 0.088}}}, "structure": {"cell": {"a": 5.571, "c": 14.535}, "sites": [["Ba", "2b", 0, 0, 0.25], ["Ba", "4f", "1/3", "2/3", 0.6094], ["Sb", "2a", 0, 0, 0], ["B", "2c", "1/3", "2/3", 0.25], ["O", "6h", 0.4774, 0.9548, 0.25]], "relaxed_in": "r²SCAN+rVV10", "starting_structure": "a calculated one, made by putting other elements into a structure from the Materials Project or the Crystallography Open Database and relaxing it with the learned potential PET-OMat"}, "ground_state": {"method": "r²SCAN+rVV10", "program": "dft", "energy_above_hull_meV_per_atom": 0, "magnetic_order": "none"}, "notes_on_the_results": {"notes": ["The zone's boundary is listed only where a wave doubles the cell. The softest mode there has 70% of its kinetic energy on Ba and 20% on Sb, and moves the atoms mostly perpendicular to c."]}, "run_times": {"this_property": ["r²SCAN+rVV10 single point (16 atoms, 144 k-points): 18 s on 4 vCPUs (AMD EPYC).", "r²SCAN+rVV10 single point, 31 runs: from 19 s (16 atoms, 144 k-points) to 54 s (32 atoms, 72 k-points) on 16 vCPUs (AMD EPYC), summing to 20 min.", "r²SCAN DFPT permittivity and Born charges with their ground state (16 atoms, 50 k-points, further k-points of its own for the field's response): 1.9 min on 4 vCPUs (Intel Xeon 6975P-C).", "phonopy, phonon spectrum and thermal properties from given force constants (16 atoms): 5 s on 4 vCPUs (Intel Xeon).", "phonopy, phonon density of states from given force constants (16 atoms): 3 s on 4 vCPUs (Intel Xeon).", "phonopy, phonon dispersion from given force constants (16 atoms): 2 s on 4 vCPUs (Intel Xeon).", "Together these used 5.6 vCPU-hours."]}}